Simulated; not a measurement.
{"formula": "Hg3Se2Br2", "space_group": "C2/m", "property": "the band gap in LAK, TASK, mTASK or HLE17, semilocal stand-ins for a hybrid", "method": {"name": "a meta-GGA made for gaps, starting from the crystal as relaxed in r²SCAN+rVV10", "program": "VASP 6.6.1", "settings": {"functional": "mTASK"}, "run_in": "mTASK", "in_general": "Each meta-GGA is self-consistent on the ground state's structure and magnetic order, without spin–orbit coupling. Against measured gaps, our mean signed errors for s–p semiconductors and for insulators over 4.5 eV were: TASK +0.1 and −0.5 eV, mTASK +0.4 and +0.5, LAK −0.2 and −2.4, HLE17 −0.3 and −1.7, and r²SCAN −0.6 and −2.5. All were low for oxides with empty d shells, and TASK averaged −0.7 in oxides and fluorides. VASP gives the levels, and our own scripts find the band edges. Any check in GPAW calls Libxc through a wrapper of our own for LAK and HLE17, and makes some of its PAW files afresh."}, "structure": {"cell": {"a": 17.515, "b": 9.339, "c": 9.889, "beta": 90.53}, "sites": [["Hg", "4e", 0.25, 0.25, 0], ["Hg", "4g", 0, 0.2382, 0], ["Hg", "4i", 0.2262, 0, 0.2842], ["Hg", "4i", 0.4723, 0, 0.7263], ["Hg", "8j", 0.1231, 0.224, 0.7044], ["Se", "8j", 0.0202, 0.232, 0.2535], ["Se", "8j", 0.2334, 0.268, 0.2538], ["Br", "4i", 0.1173, 0, 0.5057], ["Br", "4i", 0.1272, 0, 0.9764], ["Br", "4i", 0.3762, 0, 0.4718], ["Br", "4i", 0.3768, 0, 0.0259]], "relaxed_in": "r²SCAN+rVV10", "starting_structure": "a measured one from the Crystallography Open Database"}, "values": {"band_gap_in_mTASK_in_eV": 2.61, "excess_of_the_least_direct_gap_over_the_band_gap_in_mTASK_in_eV": 0.11}, "notes_on_the_results": {"notes": ["Band gap in mTASK, by VASP, on the structure that r²SCAN+rVV10 gave: 2.61 eV, indirect, from the zone-boundary point k = (1, 0, 0) to Γ. The least direct gap is 2.72 eV, at Γ. Here k is in the reciprocal axes of the conventional cell.", "Band gap in r²SCAN+rVV10 itself, by our DFT code in the ground state: 1.75 eV, indirect, from the zone-boundary point k = (1, 0, 0) to Γ."]}, "run_times": {"this_calculation": ["VASP, mTASK ground state and band-edge search (28 atoms, 18 k-points): 48 min on 16 vCPUs (AMD EPYC)."]}}